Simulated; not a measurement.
{"formula": "NiMn2O8", "space_group": "P-3", "property": "electronic permittivity and Born charges", "method": {"name": "HSE06 perturbation theory, with the ions held, on the structure from r²SCAN+U+rVV10 (U = 2.4 eV on Ni and 1.7 eV on Mn), in its magnetic order", "program": "dft", "known_error": "In our tests of HSE06 on 15 magnetic insulators, beside four in which it gave no value or didn't finish, the electronic permittivity was typically 6% from the measured one, and no crystal's mean error was much over 10%, except in two compounds of Eu, whose values were 20 and 51% too high, but no tested crystal was made of layers or chains."}, "notes": ["The indices and the reflectance, at normal incidence, hold well below the gap and above the vibrations, and the polarisability is by Clausius and Mossotti's relation. A single permittivity is a mean over directions, and the single index and the reflectance follow from the mean electronic permittivity. The principal indices are listed lowest first, and the birefringence is their spread.", "Tensors have x along a and y in the plane of a and b, and a Born tensor is that of the atom at its site's listed position, with a row for each direction of the field. An element's sites are numbered in the structure's order.", "The structure's stability wasn't tested in HSE06.", "The remaining notes are on the crystal's structure and ground state.", "In our tests on oxides of divalent Mn or Ni, the gap in r²SCAN with a U was mostly too narrow, by up to 1.8 eV.", "r²SCAN+U+rVV10 can choose the wrong magnetic order, or give one to a crystal that really has none."], "caution": "Some of these results are doubtful; see the notes after them.", "structure": {"cell": {"a": 4.933, "c": 6.793}, "sites": [["Ni", "1a", 0, 0, 0], ["Mn", "2d", "1/3", "2/3", 0.2518], ["O", "2d", "1/3", "2/3", 0.482], ["O", "6g", 0.0417, 0.3446, 0.1724]], "relaxed_in": "r²SCAN+U+rVV10 (U = 2.4 eV on Ni and 1.7 eV on Mn)", "starting_structure": "a guess, made by putting other elements into another crystal's structure, and relaxing or resizing it with learned potentials"}, "values": {"electronic_permittivity": 4.31, "refractive_index": 2.08, "principal_refractive_indices": [1.998, 2.114, 2.114], "birefringence": 0.116, "reflectance_below_the_gap": 0.122, "electronic_polarisability_Å3_per_formula_unit": 17.9, "electronic_permittivity_tensor": [[4.47, 0, 0], [0, 4.47, 0], [0, 0, 3.99]], "born_charges_e": [{"site": "Ni", "mean": 2.43, "tensor": [[2.66, 0.77, 0], [-0.77, 2.66, 0], [0, 0, 1.98]]}, {"site": "Mn", "mean": 3.19, "tensor": [[3.35, -0.55, 0], [0.55, 3.35, 0], [0, 0, 2.86]]}, {"site": "O1", "mean": -0.79, "tensor": [[-0.14, 0.02, 0], [-0.02, -0.14, 0], [0, 0, -2.09]]}, {"site": "O2", "mean": -1.2, "tensor": [[-0.62, -0.55, -0.2], [-0.64, -2.41, -0.98], [-0.14, -0.68, -0.59]]}]}, "ground_state": {"method": "r²SCAN+U+rVV10", "program": "dft", "energy_above_hull_meV_per_atom": 381, "magnetic_order": "ferromagnetic", "kind_of_order_is_decided_in_this_method": false}, "notes_on_the_results": {"notes": ["Where the gap without exact exchange is narrow or closed, as it is here, HSE06's electronic permittivity can be far off.", "The remaining notes are on the crystal's structure and ground state.", "The magnetic order is undecided, since the lowest states are too close to rank with confidence.", "The gap depends on the order: in r²SCAN+U+rVV10 and on the same k-points, another state, with opposed spins and no net moment, has a gap that is 0.10 eV wider."]}, "run_times": {"this_property": ["HSE06 single point (11 atoms, 36 k-points, spin-polarised): 20 s on 16 vCPUs (Intel Xeon).", "HSE06 DFPT permittivity and Born charges with their ground state (11 atoms, 36 k-points, further k-points of its own for the field's response, spin-polarised): 3.7 min on 16 vCPUs (Intel Xeon).", "Together these used 65 vCPU-minutes."]}}